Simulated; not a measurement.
{"formula": "Y12Fe6In", "space_group": "Im-3", "property": "magnetic ground state among collinear orders", "method": {"name": "r²SCAN", "program": "dft", "known_error": "On metals of V to Ni other than oxides and halides in our tests, it told rightly whether a magnet has a net moment or is an antiferromagnet in 82 of 96, made strong magnets' net moments 14% too large on average, and gave moments to 13 of 22 that have no magnetic order. Its competing phases and elements may have used any of our builds. Put on one zero, their energies agreed within 0.13 meV per atom in nine of ten, but about one magnetic run in fifty ended in another state."}, "notes": ["The moments are spins alone, and a site's is that within a sphere whose radius is about 0.4 of its atom's shortest bond.", "Moments that are too large can reverse the polarisation's sign, as they do in iron.", "r²SCAN puts the magnetic metals Cr, Fe and Co too low in energy beside many of their compounds, so one that has been made can seem unstable, most of all where that element is among its competing phases.", "In our tests r²SCAN made most magnetic metals' net moments too large, a few by over half. A weak moment can be several times too large, and even a large one may not be real."], "caution": "Some of these results are doubtful; see the notes after them.", "values": {"magnetic_order": "ferromagnetic", "kind_of_order_is_decided_in_this_method": true, "net_moment_μB_per_formula_unit": 8.97, "magnetisation_T": 0.22, "site_moments_μB": {"Y": -0.14, "Fe": 2.26}, "spin_polarisation_at_fermi_level_percent": -12, "list_of_orders": [{"order": "parallel spins", "energy_meV_per_magnetic_atom": 0}, {"order": "spins opposed in none of the Fe–Fe pairs at 2.19 Å, 1/3 at 3.98 Å and all at 7.47 Å", "energy_meV_per_magnetic_atom": 42}, {"order": "spins opposed in none of the Fe–Fe pairs at 2.19 Å, 2/3 at 3.98 Å and none at 7.47 Å", "energy_meV_per_magnetic_atom": 75}, {"order": "spins opposed in none of the Fe–Fe pairs at 2.19 Å, all at 3.98 Å and all at 7.47 Å", "energy_meV_per_magnetic_atom": 126}, {"order": "spins opposed in all of the Fe–Fe pairs at 2.19 Å, half at 3.98 Å and all at 7.47 Å", "energy_meV_per_magnetic_atom": 245}]}, "structure": {"cell": {"a": 9.839}, "sites": [["Y", "24g", 0, 0.193, 0.2963], ["Fe", "12e", 0.1112, 0, 0.5], ["In", "2a", 0, 0, 0]], "relaxed_in": "r²SCAN", "starting_structure": "a calculated one from the Alexandria database"}, "ground_state": {"method": "r²SCAN", "program": "dft", "energy_above_hull_meV_per_atom": 83}, "notes_on_the_results": {"notes": ["By their coarse meshes of k-points, the list's energies can be several meV off.", "The polarisation is averaged over about 0.1 eV, and is negative since it favours the minority spin.", "This is the lowest state found from 12 collinear starts. The list's distances and energies, per Fe, are from rougher runs with fewer k-points, on the structure relaxed from parallel spins. With the two compared states relaxed and with the full k-points, the best other state lies 38 meV per Fe higher. The list leaves out further states, from +250 up."]}}